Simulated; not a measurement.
{"formula": "V2Ru", "space_group": "I4/mmm", "property": "electric field gradients and quadrupole couplings", "method": {"name": "r²SCAN", "program": "dft", "known_error": "In our tests on 74 crystals, 83 quadrupole couplings of various elements lay typically 10% from the measured ones, and within 25% four times in five, though small ones can be far off."}, "notes": ["The gradients are for atoms at rest. Vzz is the tensor's principal value of largest size. A coupling is the size of eQVzz/h, for the isotope's tabulated quadrupole moment Q (Stone, IAEA, INDC(NDS)-0833, 2021)."], "caution": "Some of these results are doubtful; see the notes after them.", "structure": {"cell": {"a": 2.961, "c": 9.026}, "sites": [["V", "4e", 0, 0, 0.3311], ["Ru", "2a", 0, 0, 0]], "relaxed_in": "r²SCAN", "starting_structure": "a calculated one, made by putting other elements into a structure from the Materials Project or the Crystallography Open Database and relaxing it with the learned potential PET-OMat"}, "values": {"sites": {"V": {"Vzz_1e21_V_per_m2": 0.73, "asymmetry": 0.0, "Vzz_axis": "along c", "isotope": "51V", "quadrupole_coupling_size_MHz": 0.912, "highest_NQR_line_MHz": 0.195}, "Ru": {"Vzz_1e21_V_per_m2": -1.92, "asymmetry": 0.0, "isotope": "101Ru", "quadrupole_coupling_size_MHz": 21.4, "highest_NQR_line_MHz": 6.41}}}, "ground_state": {"method": "r²SCAN", "program": "dft", "energy_above_hull_meV_per_atom": 0, "magnetic_order": "none"}, "notes_on_the_results": {"notes": ["By Löwdin's projections, V's d orbitals hold 3.92 electrons, and dxy + dx²−y² − (dxz + dyz)/2 − dz² is −0.01, with z along the axis of Vzz. These counts move charge from anions to cations, so they compare only between sites with like neighbours, and to about 0.03 electron. A positive imbalance makes Vzz more positive, but uneven p orbitals, which aren't counted, often outweigh it.", "At Ru, a coarser mesh of k-points may change the gradient by up to a quarter, or by 0.04 × 10²¹ V/m² where it is small."]}, "run_times": {"this_property": ["r²SCAN single point with electric field gradients (3 atoms, 25,600 k-points): 10 s on 16 vCPUs (AMD EPYC).", "r²SCAN single point with electric field gradients (3 atoms, 9,600 k-points): 13 s on 4 vCPUs (AMD EPYC).", "r²SCAN single point (3 atoms, 6,561 k-points): 11 s on 4 vCPUs (AMD EPYC).", "Together these used 4.3 vCPU-minutes."]}}